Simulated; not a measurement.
{"formula": "Sr3Fe2PtO9", "space_group": "P-3m1", "property": "magnetocrystalline anisotropy and orbital moments", "method": {"name": "r²SCAN with spin–orbit coupling, by second variation with a local stand-in for r²SCAN's exchange–correlation kernel in the spins' response", "program": "dft", "known_error": "On 20 ferromagnetic metals in our tests, given their measured structures and orders, it had the measured easy direction for 15 and the anisotropy constant within a factor of two for 10, but another order can reverse its sign."}, "notes": ["These values belong to the calculated collinear order, which may well not be the real one, and another order would have others.", "The finest k-mesh has 2,304 points, with 106 empty bands and a smearing of 0.1 eV.", "An element's sites are numbered as they come in the structure.", "The remaining notes are on the crystal's structure and ground state.", "The magnetic orders were compared without spin–orbit coupling, which is strong on Pt, and can change which is lowest.", "r²SCAN+U can choose the wrong magnetic order, or give one to a crystal that really has none."], "caution": "The crystal's structure or ground state is in some doubt; see the notes after the results.", "structure": {"cell": {"a": 5.523, "c": 6.797}, "sites": [["Sr", "1a", 0, 0, 0], ["Sr", "2d", "1/3", "2/3", 0.3313], ["Fe", "2d", "1/3", "2/3", 0.8394], ["Pt", "1b", 0, 0, 0.5], ["O", "3e", 0.5, 0, 0], ["O", "6i", 0.1675, 0.8325, 0.6679]], "relaxed_in": "r²SCAN+U (U = 2.5 eV on Fe)", "starting_structure": "a calculated one from the Alexandria database"}, "values": {"anisotropy_constant_MJ_per_m3": null}, "ground_state": {"method": "r²SCAN+U", "program": "dft", "energy_above_hull_meV_per_atom": 24, "magnetic_order": "ferromagnetic", "kind_of_order_is_decided_in_this_method": false}, "notes_on_the_results": {"notes": ["None of the figures below is given as a value, since it is an oxide or a halide that comes out as a metal, which is often false and then spoils the anisotropy.", "Spin–orbit coupling is added to the collinear state by second variation. In r²SCAN the spin moments within atomic spheres are Fe 3.37, Pt 0.38, O1 0.10, O2 0.15 μB. This calculation leaves out the U, so its moments and gap differ from the ground state's. The net spin moment gives μ₀M = 0.59 T. The magnetic atoms are taken to be those of Fe and Pt.", "The easy axis comes out as c. Spins at right angles to it, along a, cost 0.98 meV per magnetic atom more, so K = 2.62 MJ/m³, to within about 0.57 from the k-points and their smearing.", "Orbital moments within atomic spheres, in second variation, with the spins along c and then along a, and positive where parallel to the atom's spin: Fe 0.020 and 0.019; Pt 0.177 and 0.137; O2 0.012 and 0.012 μB.", "The remaining notes are on the crystal's structure and ground state.", "The magnetic order is undecided, since the lowest states are too close to rank with confidence.", "The ground state's Fermi level lies about 0.7 eV below a gap of about 0.6 eV, with 2 holes between them for every 15 atoms.", "The crystal comes out as a metal with its U, which suits insulators: a U favours moments, and an order of charges or orbitals that would open a gap can be missed."]}, "run_times": {"this_property": ["r²SCAN single point with force-theorem magnetic anisotropy, 2 runs (15 atoms, 288 k-points, spin-polarised): 38 s and 94 s (2,304-point k-mesh for the non-self-consistent bands) on 16 vCPUs (AMD EPYC).", "pymatgen, Ewald sums of magnetic dipoles: 1 s on 4 vCPUs (AMD EPYC).", "Together these used 35 vCPU-minutes."]}}